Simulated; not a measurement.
{"formula": "Ti3Ni12Si", "space_group": "P4/mmm", "property": "optical response and colour of a metal", "method": {"name": "r²SCAN", "program": "dft", "known_error": "In our tests on 21 metals, its reflectance near 633 nm missed the measured one by 4 percentage points in the median, but by 19 to 28 in copper, TiN and AuAl₂, and in an earlier test by 38 in VN."}, "notes": ["The spectrum is that of independent particles, without local fields or spin–orbit coupling. The free electrons' damping isn't calculated, but taken as 0.1 eV. The transitions between bands are smeared by 0.1 eV, and their lifetimes, which would smooth peaks and dips, are left out.", "A reflectance is a flat surface's at normal incidence, and the colour is that of its mirror reflection in daylight. They and ε are means over polarisations. The film is free-standing and has that mean ε, and the sunlight is AM1.5G. The sphere is far smaller than the wavelength, and a value for a range is a mean over photon energy. The dip is the lowest clear local minimum from 390 to 750 nm, and its place is only rough.", "The lowest plasmon is taken as the first energy at which ε₁ rises through zero with an ε₂ under 2, or under 5 if that zero is sharp. The strongest peak of energy loss can lie far higher. Over 8 eV ε₁ often grazes zero, so the plasmon can be many eV wide, and another zero could have counted. Its energy hasn't been tested against measurement."], "structure": {"cell": {"a": 3.552, "c": 14.117}, "sites": [["Ti", "1a", 0, 0, 0], ["Ti", "2g", 0, 0, 0.2546], ["Ni", "1c", 0.5, 0.5, 0], ["Ni", "1d", 0.5, 0.5, 0.5], ["Ni", "2h", 0.5, 0.5, 0.2545], ["Ni", "4i", 0, 0.5, 0.127], ["Ni", "4i", 0, 0.5, 0.3813], ["Si", "1b", 0, 0, 0.5]], "relaxed_in": "r²SCAN", "starting_structure": "a calculated one from the Alexandria database"}, "values": {"unscreened_plasma_energy_of_free_electrons_eV": 1.93, "least_unscreened_plasma_energy_over_polarisations_eV": 1.19, "polarisation_of_plasmon_and_onset": "across c", "lowest_plasmon_eV": 14.01, "interband_onset_eV": null, "reflectance_percent": {"450 nm": 66, "550 nm": 62, "633 nm": 67, "650 nm": 67}, "permittivity_at_633_nm": {"ε1": -6.2, "ε2": 40}, "dip_in_reflectance": {"wavelength_nm": 560, "reflectance_percent": 61}, "interband_ε2": {"0.5 eV": 26, "0.75 eV": 31, "1 eV": 44, "1.25 eV": 55, "1.5 eV": 53, "2 eV": 36, "3 eV": 20, "5 eV": 7.9}, "plasmonic_quality_−ε1/ε2_at_633_nm": 0.16, "colour_CIELAB": {"L*": 83, "a*": 2, "b*": -2, "C*": 3}, "sunlight_absorbed_by_an_opaque_piece_percent": 36, "daylight_through_a_10_nm_film_percent": 12, "width_of_hyperbolic_range_eV": 0.0, "absorption_of_a_small_sphere_in_water_um2_per_um3": {"400 to 700 nm": 8.8, "700 to 1350 nm": 2.1}, "mean_interband_ε2_from_800_to_2500_nm": 44}, "ground_state": {"method": "r²SCAN", "program": "dft", "energy_above_hull_meV_per_atom": 6, "magnetic_order": "none"}, "notes_on_the_results": {"notes": ["The free electrons' plasma energy is 1.93 eV (2.2 across c and 1.2 along c). The plasmon is given for light polarised across c, where the crystal conducts best. That polarisation's ε₁ first rises through zero at 0.26 eV, but with an ε₂ of 29 that is too damped to count as a plasmon. The lowest zero that is sharp, or has little loss, is the plasmon at 14.01 eV.", "Up to 8 eV, the mean ε₂ of the transitions between bands has a local peak of 62 at 1.4 eV. For light polarised across c, the ε₂ of the transitions between bands is already over 1 at 0.3 eV, the lowest energy that is looked at, so no onset is given. A clear window, in which it stays under 1 just above the plasmon, is looked for only where the plasmon lies under 5 eV.", "At 633 nm, depending on the polarisation, it reflects 66% across c and 68% along c, a contrast of 2 points.", "The absorption of a small sphere of it in water has no strong, clear peak between 0.5 and 5 eV, but rises to 66 μm² per μm³ by 5 eV. The sphere's plasmon needs ε₁ near −3.5 and a small ε₂.", "From 1.77 eV to 1.86 eV, ε₁ is negative for one polarisation and positive for another. But to count as hyperbolic it has to be larger in size than ε₂ in both, and no such range is 0.05 eV wide. Within that stretch it comes nearest at 1.81 eV, where ε is 3.8 + 50i across c and −3.9 + 52i along c."]}, "run_times": {"this_property": ["r²SCAN single point with independent-particle optics (16 atoms, 324 k-points, 162-point k-mesh for the optics, 264 bands, k·p interpolation between the k-points): 7.7 min on 4 vCPUs (Intel Xeon)."]}}